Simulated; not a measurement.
{"formula": "Zr2IrCu", "space_group": "Fm-3m", "property": "optical response and colour of a metal", "method": {"name": "r²SCAN", "program": "dft", "known_error": "In our tests on 21 metals, its reflectance near 633 nm missed the measured one by 4 percentage points in the median, but by 19 to 28 in copper, TiN and AuAl₂, and in an earlier test by 38 in VN."}, "notes": ["The spectrum is that of independent particles, without local fields or spin–orbit coupling. The free electrons' damping isn't calculated, but taken as 0.1 eV. The transitions between bands are smeared by 0.1 eV, and their lifetimes, which would smooth peaks and dips, are left out.", "A reflectance is a flat surface's at normal incidence, and the colour is that of its mirror reflection in daylight. They and ε are means over polarisations. The film is free-standing and has that mean ε, and the sunlight is AM1.5G. The sphere is far smaller than the wavelength, and a value for a range is a mean over photon energy. The dip is the lowest clear local minimum from 390 to 750 nm, and its place is only rough.", "r²SCAN puts the filled d bands of Cu too high, so any transitions from them begin too low, in a true metal by some tenths of an eV.", "The lowest plasmon is taken as the first energy at which ε₁ rises through zero with an ε₂ under 2, or under 5 if that zero is sharp. The strongest peak of energy loss can lie far higher. Over 8 eV ε₁ often grazes zero, so the plasmon can be many eV wide, and another zero could have counted. Its energy hasn't been tested against measurement."], "caution": "The crystal's structure or ground state is in some doubt; see the notes after the results.", "values": {"unscreened_plasma_energy_of_free_electrons_eV": 4.55, "lowest_plasmon_eV": 14.17, "interband_onset_eV": null, "reflectance_percent": {"450 nm": 29, "550 nm": 39, "633 nm": 56, "650 nm": 60}, "permittivity_at_633_nm": {"ε1": -5.4, "ε2": 9.5}, "dip_in_reflectance": {"wavelength_nm": 460, "reflectance_percent": 28}, "interband_ε2": {"0.5 eV": 87, "0.75 eV": 57, "1 eV": 35, "1.25 eV": 29, "1.5 eV": 22, "2 eV": 8.8, "3 eV": 7.9, "5 eV": 15}, "plasmonic_quality_−ε1/ε2_at_633_nm": 0.57, "colour_CIELAB": {"L*": 71, "a*": 7, "b*": 15, "C*": 17}, "sunlight_absorbed_by_an_opaque_piece_percent": 42, "daylight_through_a_10_nm_film_percent": 44, "absorption_of_a_small_sphere_in_water_um2_per_um3": {"400 to 700 nm": 20, "700 to 1350 nm": 5.2}, "mean_interband_ε2_from_800_to_2500_nm": 42}, "structure": {"cell": {"a": 6.557}, "sites": [["Zr", "8c", 0.25, 0.25, 0.25], ["Ir", "4a", 0, 0, 0], ["Cu", "4b", 0.5, 0.5, 0.5]], "relaxed_in": "r²SCAN", "starting_structure": "a calculated one from the Alexandria database"}, "ground_state": {"method": "r²SCAN", "program": "dft", "energy_above_hull_meV_per_atom": 90, "magnetic_order": "none"}, "notes_on_the_results": {"notes": ["The mean ε₁ first rises through zero at 2.21 eV, but with an ε₂ of 8.6 that is too damped to count as a plasmon. The lowest zero that is sharp, or has little loss, is the plasmon at 14.17 eV.", "Up to 8 eV, the mean ε₂ of the transitions between bands has a local peak of 18 at 3.8 eV. It is already over 1 at 0.3 eV, the lowest energy that is looked at, so no onset is given. A clear window, in which it stays under 1 just above the plasmon, is looked for only where the plasmon lies under 5 eV.", "Between 0.5 and 5 eV, a small sphere of it in water absorbs with its most prominent peak at 2.09 eV, where its cross-section for each volume is 26 μm² per μm³ and ε is −2.3 + 8.4i. By 5 eV that cross-section has risen further, to 34. The sphere's plasmon needs ε₁ near −3.5 and a small ε₂.", "The remaining notes are on the crystal's structure and ground state.", "The crystal lies 90 meV per atom above another structure of this formula, one from Alexandria in space group P2_1/m."]}, "run_times": {"this_property": ["r²SCAN single point with independent-particle optics (4 atoms, 1,024 k-points, 68 bands, k·p interpolation between the k-points): 27 s on 4 vCPUs (Intel Xeon)."]}}